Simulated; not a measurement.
{"film": "amorphous In–Ga–Zn oxide (In:Ga:Zn = 4:1:1)", "defect": "an oxygen vacancy", "method": "Plane-wave PAW DFT in VASP 6.6.1, with the potentials In_d, Ga_d_GW, Zn, O and H, at 450 eV, in a periodic amorphous cell of about 72 metal atoms, made self-consistent at the one k-point (¼, ¼, ¼). Each run begins with a rough one in PBEsol, which in a charged cell gives a BRMIX warning, as it starts from neutral atoms. Every run is a single point at a structure that r²SCAN relaxed in our DFT code, in a cell that a learned potential had quenched. A defect's structure is a minimum from a search about one site. It needn't be the lowest there, nor its charge the stable one. The cell has one defect for about 100 O, and a uniform background cancels any charge. Its O are matched to the perfect film's by the least movement, which also names any vacant site, and a distance from the defect is from the nearest of that site and its H. The O K edge is the absorption of X-rays by one O's 1s electron, in the dipole approximation, as the mean of three polarisations. The cell is made self-consistent, without spin, with a whole 1s electron or half of one taken from that O and from the cell, in the meta-GGA r²SCAN or LAK. With that density held, the empty levels are found at four special k-points. A line's energy is its level, plus the cost in total energy of the whole hole in the same functional, plus one constant for each method, which puts crystalline ZnO's highest peak at 537.6 eV, the median of seven published spectra, which span 1.1 eV. Lines are Gaussians, 1 eV wide at half height, and there are no vibrations or excitations of a second electron. Everything is for 528 to 548 eV. The edge is where the cross-section first reaches 0.25 Mb, the mean energy is weighted by it, and a peak is a maximum that stands out by 3% of the highest. An initial-state shift is the depth of r²SCAN's 1s level with no hole, less the mean in the perfect cell. For that, the levels of the half of the atoms that lie furthest from the defect are aligned with the perfect cell's. The O is the hydroxyl's, or at a vacancy the one within 4 Å whose level the vacancy changes most, up or down. It's compared with the O at the same site of the perfect film. A film's spectrum would be the mean over all its O. The initial-state shifts aren't corrected for the charged defect's periodic images or background. In, Ga and Zn count as bonded to O within 2.65, 2.35 and 2.5 Å, and to H within 2.45, 2.2 and 2.25, and H to O within 1.3.", "film's_making": "The film is modelled by 7 cubic, periodic and stoichiometric cells of 174 atoms, with no surface and no hydrogen of their own. A learned potential cooled each from a melt, at 10 K/ps from 1,900 to 700 K, at no pressure. 1 more of this film's cells was dropped for beginning to crystallise. r²SCAN relaxed the cells to zero pressure, though a cube keeps a shear stress of about 1 GPa, and aged them: it put a vacancy (neutral, and +2) or a proton at each O, or a hydride beside each metal atom, relaxed, undid that and relaxed again, and kept any form that was over 0.04 eV lower with no O–O or metal–metal bond. A wider search can still find lower ones. A sputtered or ALD film isn't made so, and its structure may differ.", "known_errors": "At three sites in r²SCAN with a whole hole, a 3×3×3 mesh in place of the four k-points changed the cross-section by 1% on average, and moved the edge and peaks by at most 0.1 eV, though a faint peak can come or go. No larger cell was tried, and no second code has repeated a spectrum.", "lab_check": "Six measured peaks of crystalline β-Ga₂O₃, In₂O₃ and Mg(OH)₂ were compared with our nearest ones. On the scale that we had fixed beforehand, from the highest peaks of ZnO and MgO, r²SCAN's with a whole hole were 1.0 eV off on average, or 30% of the peaks' spacing, which misses our bar of 15%. That matched different peaks of MgO, so after seeing the spectra we set the scale here on ZnO alone. On it the miss is 0.5 eV (15%) with a whole hole in either functional, which is no fresh test. Half a hole does as well on the oxides, but gives no separate first peak in the hydroxide. The heights weren't checked, and we found no measured spectrum of a film like these or of a defect.", "series": "O K edges: oxygen vacancies in amorphous In–Ga–Zn oxide (In:Ga:Zn = 4:1:1)", "cell": {"name": "cell 2, site 130", "atoms_with_no_defect": "In48 Ga12 Zn12 O102", "side_Å": 13.23, "film's_density_g/cm³": 6.37}, "charge": "+2", "metals_about_the_vacant_site_in_the_perfect_film": "In3Zn", "atoms_within_4_Å_of_the_defect_or_described_below,_by_their_numbers_in_this_cell,_xyz_in_Å": "the vacant site: 0.00 0.00 0.00; In 16: -1.40 -1.75 -0.22; O 142: 2.33 -0.12 0.35; In 28: -1.61 1.53 0.81; In 37: 1.75 0.39 -1.63; O 132: 0.21 2.17 1.34; Zn 64: 1.44 -1.53 1.69; O 95: -2.73 -0.17 0.26; O 139: -0.57 -2.09 1.77; O 108: -1.61 -0.98 -2.16; O 112: -1.53 2.05 -1.38; O 168: 0.92 -0.37 3.14; O 147: -0.24 -3.33 -0.92; O 72: 2.01 -1.66 -2.32; O 128: 2.64 2.21 -0.70; O 97: -2.13 0.51 2.80; O 155: 0.80 1.27 -3.27; Ga 54: 1.55 -3.07 -1.16; O 131: 2.43 -2.70 0.40; In 9: 1.07 3.55 0.08; In 26: -2.99 0.64 -2.12; In 20: 1.29 1.61 3.17; Ga 51: 3.54 1.32 0.85; In 0: -0.92 -0.98 3.74", "about_this_form": ["The film doesn't go back once this defect is undone, so its changes include a lasting rearrangement."], "O": "atom 95", "is": "the most changed O within 4 Å", "neighbours_(and_how_many_O_each_metal_has)": "In at 2.10 Å (5 O), In at 2.12 Å (5 O), In at 2.12 Å (5 O), In at 2.52 Å (6 O)", "from_the_defect_Å": 2.74, "in_the_perfect_film": "In at 2.08 Å (5 O), In at 2.16 Å (6 O), In at 2.17 Å (6 O), In at 2.50 Å (6 O)", "moved_from_there_Å": 0.19, "initial-state_shift_in_r²SCAN_eV": 0.49, "of_which_the_change_from_the_perfect_film_eV": 0.58, "absorption_in_the_perfect_film": {"cross-section_in_Mb_at_every_0.5_eV_from_528_eV": {"r²SCAN, whole hole": "0.00 0.00 0.00 0.00 0.02 0.07 0.17 0.32 0.52 0.69 0.87 0.99 0.91 0.78 0.65 0.56 0.55 0.54 0.53 0.63 0.71 0.75 0.75 0.72 0.66 0.60 0.53 0.48 0.43 0.41 0.37 0.30 0.26 0.25 0.27 0.29 0.31 0.33 0.33 0.33 0.34", "r²SCAN, half a hole": "0.00 0.00 0.00 0.02 0.05 0.11 0.20 0.34 0.51 0.73 0.99 1.06 0.98 0.85 0.75 0.70 0.65 0.60 0.67 0.78 0.83 0.85 0.86 0.85 0.83 0.78 0.73 0.64 0.60 0.54 0.43 0.35 0.30 0.31 0.31 0.33 0.36 0.37 0.37 0.38 0.38", "LAK, whole hole": "0.00 0.00 0.00 0.00 0.03 0.08 0.19 0.34 0.51 0.63 0.81 0.94 0.89 0.78 0.66 0.57 0.54 0.51 0.51 0.60 0.67 0.71 0.71 0.67 0.63 0.58 0.52 0.48 0.43 0.41 0.37 0.31 0.26 0.25 0.27 0.29 0.32 0.34 0.34 0.33 0.33"}, "peaks_in_eV_(and_Mb)": {"r²SCAN, whole hole": "533.5 (0.99), 538.8 (0.76)", "r²SCAN, half a hole": "533.4 (1.06), 539.0 (0.86)", "LAK, whole hole": "533.5 (0.94), 538.8 (0.71)"}, "edge_eV": {"r²SCAN, whole hole": 531.29, "r²SCAN, half a hole": 531.18, "LAK, whole hole": 531.22}, "mean_energy_eV": {"r²SCAN, whole hole": 538.21, "r²SCAN, half a hole": 538.33, "LAK, whole hole": 538.24}}, "absorption_with_the_defect": {"cross-section_in_Mb_at_every_0.5_eV_from_528_eV": {"r²SCAN, whole hole": "0.00 0.00 0.00 0.00 0.03 0.11 0.22 0.42 0.66 0.83 0.92 0.92 0.75 0.67 0.66 0.56 0.52 0.55 0.53 0.52 0.57 0.60 0.62 0.59 0.56 0.53 0.51 0.49 0.52 0.53 0.47 0.40 0.35 0.34 0.34 0.34 0.31 0.29 0.30 0.32 0.33", "r²SCAN, half a hole": "0.00 0.00 0.00 0.02 0.07 0.17 0.30 0.48 0.64 0.81 1.07 1.07 0.90 0.81 0.73 0.69 0.69 0.65 0.61 0.66 0.71 0.72 0.70 0.67 0.64 0.62 0.61 0.64 0.69 0.66 0.56 0.48 0.43 0.42 0.41 0.35 0.33 0.34 0.36 0.36 0.37", "LAK, whole hole": "0.00 0.00 0.00 0.01 0.05 0.14 0.25 0.45 0.65 0.78 0.88 0.85 0.70 0.65 0.65 0.56 0.53 0.55 0.51 0.50 0.55 0.58 0.59 0.55 0.52 0.50 0.48 0.48 0.51 0.53 0.47 0.40 0.35 0.34 0.34 0.34 0.31 0.29 0.31 0.33 0.33"}, "peaks_in_eV_(and_Mb)": {"r²SCAN, whole hole": "533.2 (0.94), 536.6 (0.55), 538.9 (0.62), 542.3 (0.54)", "r²SCAN, half a hole": "533.2 (1.11), 538.4 (0.72), 542.1 (0.69)", "LAK, whole hole": "533.2 (0.89), 538.8 (0.59), 542.4 (0.53)"}, "edge_eV": {"r²SCAN, whole hole": 531.08, "r²SCAN, half a hole": 530.82, "LAK, whole hole": 531.0}, "mean_energy_eV": {"r²SCAN, whole hole": 538.24, "r²SCAN, half a hole": 538.28, "LAK, whole hole": 538.25}}, "change_from_the_perfect_film_eV": {"edge": {"r²SCAN, whole hole": -0.21, "r²SCAN, half a hole": -0.36, "LAK, whole hole": -0.22}, "mean energy": {"r²SCAN, whole hole": 0.03, "r²SCAN, half a hole": -0.05, "LAK, whole hole": 0.01}}, "run_times": ["r²SCAN ground state, with core levels and field gradients, in VASP, 2 runs (173 to 174 atoms): 672 to 924 s each on 16 vCPUs (AMD EPYC, Intel Xeon).", "r²SCAN single point with a core hole, and its absorption at that density, in VASP, 2 runs (173 to 174 atoms): 1,590 to 2,477 s each on 16 vCPUs (AMD EPYC, Intel Xeon).", "r²SCAN single point with half a core hole, and its absorption at that density, in VASP, 2 runs (173 to 174 atoms): 1,904 to 2,794 s each on 16 vCPUs (Intel Xeon).", "LAK single point with a core hole, and its absorption at that density, in VASP, 2 runs (173 to 174 atoms): 2,441 to 2,549 s each on 16 vCPUs (Intel Xeon).", "LAK ground state, with core levels and field gradients, in VASP, 2 runs (173 to 174 atoms): 1,114 to 1,179 s each on 16 vCPUs (AMD EPYC, Intel Xeon)."]}